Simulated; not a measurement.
{"material": "CuGa₂ on BeTe(001)", "family": "metallic compounds on III–V and II–VI semiconductors", "design": {"semiconductor": "BeTe", "face": "(001)", "contact": "CuGa2"}, "name": "CuGa₂ on BeTe(001)", "semiconductor": "BeTe", "semiconductor_face": "(001)", "contact": "CuGa2", "contact_structure": "relaxed from COD 1524302", "contact_space_group": "P4/mmm", "spin": "none, so any magnetic order is left out", "terminating_element": null, "segregated_element": null, "method": "Periodic cells of alternating semiconductor and contact, each with two interfaces and its own orientation of the contact, which takes the strain. The learned potential PET-MAD chose each cell's endings and arrangement. Our DFT code then relaxed all but the semiconductor's middle in r²SCAN (PAW, 480 eV). A barrier joins r²SCAN's Fermi level to the bulk's HSE06 band edges through the electrostatic potential in that middle, with spin–orbit coupling in the valence edge. It and the interface energy are means of the cell's two interfaces. The interface energy is against the bulk semiconductor and the strained contact, whose strain energy is the learned potential's, at the chemical potentials given, which are in the middle of any range that is left free, and against the pure element for any added atoms. That with no reservoir has each cell at the potentials that favour it least, of those that the two crystals allow. A relaxation has settled once its forces are under 0.12 eV/Å and the next step promises under 0.03 eV, or once they are under 0.35 eV/Å and two steps have gained under 0.03 eV.", "check_against_measurements": {"summary": "This method failed its comparison with measurements on such contacts. Against 47 published barriers of cleanly laid contacts on III–V crystals, nearly all pure metals and two on an antimony-covered face, it was 0.30 eV off (root mean square), and 0.19 eV too low on average. The difference between two contacts on one crystal was 0.22 eV off, which is worse than the 0.17 eV of predicting none, though the difference between two semiconductors under one metal did beat that. These compounds, the ordered alloys and interface energies are unchecked. So these values are this method's, and aren't known to be a real contact's.", "properties": {}}, "notes": ["every interface is clean and at 0 K; the search lets the outer 3 to 4 Å of each crystal mix, which for a reactive metal can take up most or all of the contact, as that may be only 11 Å thick", "the search is short and can miss the lowest arrangement, and the barriers have no image lowering or band bending", "the k-mesh is shifted to leave out the zone's centre, so states at a band's very edge aren't sampled; a negative barrier means that the Fermi level lies in the band, and its size is rough", "VASP supplied the band edges' small steps from the k-mesh to the true extrema, and the spin–orbit shift", "the comparison with measurements above has no II–VI crystal; in a separate one, electron barriers on ZnS, ZnTe and CdTe were nearly 0.4 eV too low"], "caution": "Some of these results are doubtful; see the notes after them.", "electron_barrier_eV": 1.63, "hole_barrier_eV": 0.78, "hse06_band_gap_eV": 2.41, "interface_energy_J_per_m2": 0.63, "interface_energy_with_no_reservoir_J_per_m2": 0.9, "values_are": "means over the cells", "cells_without_a_result": 0, "barrier_standard_error_eV": 0.08, "barrier_standard_error_is": "from the 0.14 eV by which such a contact's cells usually scatter", "chemical_potentials_against_the_elements_eV": {"Be": -0.47, "Te": -0.47, "Cu": -0.12, "Ga": -0.06}, "cells": [{"contact_face": "(001)", "contact_strains_percent": [0.5, 0.5], "area_angstrom2": 64.1, "formula": "Be32Cu16Ga40Te36", "electron_barrier_eV": 1.51, "hole_barrier_eV": 0.9, "interface_energy_J_per_m2": 0.56, "k_mesh": [4, 4, 1], "largest_force_eV_per_angstrom": 0.066, "relaxation_settled": true, "thickest_mixed_layer_angstrom": 0.0, "contact_atoms": 56, "contact_atoms_over_3.6_angstrom_from_the_semiconductors": 48, "structure_from_the_learned_potential": {"lattice_angstrom": [[8.005, 0.0, 0.0], [0.0, 8.005, 0.0], [3.992, -4.012, 39.601]], "species": ["Ga", "Ga", "Ga", "Ga", "Ga", "Ga", "Ga", "Ga", "Ga", "Ga", "Ga", "Ga", "Te", "Te", "Te", "Te", "Be", "Be", "Be", "Be", "Te", "Te", "Te", "Te", "Be", "Be", "Be", "Be", "Te", "Te", "Te", "Te", "Be", "Be", "Be", "Be", "Te", "Te", "Te", "Te", "Be", "Be", "Be", "Be", "Te", "Te", "Te", "Te", "Be", "Be", "Be", "Be", "Te", "Te", "Te", "Te", "Be", "Be", "Be", "Be", "Te", "Te", "Te", "Te", "Be", "Be", "Be", "Be", "Te", "Te", "Te", "Te", "Be", "Be", "Be", "Be", "Te", "Te", "Te", "Te", "Ga", "Ga", "Ga", "Ga", "Ga", "Ga", "Ga", "Ga", "Ga", "Ga", "Ga", "Ga", "Cu", "Cu", "Cu", "Cu", "Cu", "Cu", "Cu", "Cu", "Ga", "Ga", "Ga", "Ga", "Ga", "Ga", "Ga", "Ga", "Ga", "Ga", "Ga", "Ga", "Ga", "Ga", "Ga", "Ga", "Cu", "Cu", "Cu", "Cu", "Cu", "Cu", "Cu", "Cu"], "cartesian_positions_angstrom": [[2.006, 1.998, -15.38], [2.006, 6.0, -15.38], [0.109, 7.998, -15.276], [0.11, 3.996, -15.276], [3.897, 4.0, -15.277], [3.898, 8.002, -15.277], [6.007, 6.0, -15.262], [6.007, 1.998, -15.263], [7.242, 4.013, -12.988], [4.768, 8.003, -12.988], [7.242, 8.015, -12.988], [4.768, 4.001, -12.989], [4.035, 6.002, -11.32], [4.036, 1.999, -11.32], [7.979, 2.01, -11.321], [7.98, 6.012, -11.321], [2.003, 2.001, -9.949], [2.003, 6.002, -9.948], [6.008, 2.005, -9.873], [6.007, 6.006, -9.873], [2.006, 8.004, -8.531], [2.005, 4.001, -8.528], [6.005, 8.006, -8.47], [6.006, 4.004, -8.468], [3.997, 0.001, -7.072], [0.009, 0.001, -7.075], [3.997, 4.003, -7.07], [0.009, 4.003, -7.071], [3.999, 6.004, -5.665], [3.998, 2.0, -5.664], [0.007, 6.004, -5.666], [0.007, 1.999, -5.666], [6.004, 2.001, -4.245], [6.004, 6.004, -4.245], [2.001, 2.001, -4.245], [2.001, 6.004, -4.245], [6.004, 4.002, -2.83], [6.004, 8.005, -2.83], [2.001, 4.002, -2.83], [2.001, 8.005, -2.83], [0.0, 0.0, -1.415], [0.0, 4.002, -1.415], [4.002, 0.0, -1.415], [4.002, 4.002, -1.415], [0.0, 2.001, 0.0], [0.0, 6.004, 0.0], [4.002, 2.001, 0.0], [4.002, 6.004, 0.0], [2.001, 6.004, 1.415], [2.001, 2.001, 1.415], [6.004, 6.004, 1.415], [6.004, 2.001, 1.415], [2.001, 8.005, 2.83], [2.001, 4.002, 2.83], [6.004, 8.005, 2.83], [6.004, 4.002, 2.83], [4.002, 4.002, 4.245], [4.002, 0.0, 4.245], [8.005, 4.002, 4.245], [8.005, 0.0, 4.245], [4.0, 6.003, 5.663], [3.998, 2.0, 5.665], [0.0, 6.002, 5.663], [0.002, 2.0, 5.664], [6.002, 1.984, 7.07], [1.999, 2.021, 7.078], [6.002, 6.022, 7.071], [1.999, 5.986, 7.074], [6.0, 4.001, 8.457], [1.999, -0.002, 8.46], [6.001, -0.001, 8.53], [1.998, 4.004, 8.537], [3.936, 0.002, 9.912], [7.935, 4.003, 9.912], [4.065, 4.003, 9.915], [0.06, 0.001, 9.914], [0.0, 2.002, 11.32], [4.002, 6.004, 11.319], [3.999, 2.0, 11.322], [-0.002, 6.002, 11.32], [2.0, 2.765, 12.988], [2.0, 5.241, 12.977], [6.002, 6.767, 12.987], [6.003, 1.239, 12.977], [4.036, -0.008, 15.248], [0.034, 3.994, 15.248], [7.94, -0.01, 15.255], [3.937, 3.993, 15.256], [1.986, 6.121, 15.258], [5.989, 2.118, 15.259], [5.988, 5.868, 15.262], [1.985, 1.865, 15.262], [5.987, -0.008, 16.918], [3.982, 5.998, 16.944], [5.988, 3.993, 16.982], [3.984, 1.993, 16.944], [1.986, -0.009, 16.98], [7.99, 5.996, 16.945], [1.985, 3.994, 16.917], [7.988, 1.995, 16.944], [7.974, -0.005, 18.52], [5.984, 6.005, 18.55], [8.001, 3.997, 18.52], [5.984, 1.986, 18.553], [3.996, -0.005, 18.52], [1.982, 5.99, 18.566], [3.969, 3.997, 18.52], [1.982, 2.002, 18.564], [8.023, -0.017, 21.011], [5.998, 5.986, 21.027], [8.024, 3.986, 21.011], [5.998, 1.987, 21.028], [3.973, -0.018, 21.011], [1.995, 5.988, 21.063], [3.972, 3.984, 21.011], [1.995, 1.983, 21.062], [5.995, -0.013, 22.573], [3.982, 5.988, 22.622], [5.995, 3.99, 22.574], [3.981, 1.985, 22.622], [1.993, -0.013, 22.671], [8.012, 5.99, 22.62], [1.993, 3.989, 22.671], [8.012, 1.987, 22.62]]}, "structure_relaxed_in_r2scan": {"lattice_angstrom": [[8.005, 0.0, 0.0], [0.0, 8.005, 0.0], [3.998, -4.008, 39.676]], "species": ["Ga", "Ga", "Ga", "Ga", "Ga", "Ga", "Ga", "Ga", "Ga", "Ga", "Ga", "Ga", "Te", "Te", "Te", "Te", "Be", "Be", "Be", "Be", "Te", "Te", "Te", "Te", "Be", "Be", "Be", "Be", "Te", "Te", "Te", "Te", "Be", "Be", "Be", "Be", "Te", "Te", "Te", "Te", "Be", "Be", "Be", "Be", "Te", "Te", "Te", "Te", "Be", "Be", "Be", "Be", "Te", "Te", "Te", "Te", "Be", "Be", "Be", "Be", "Te", "Te", "Te", "Te", "Be", "Be", "Be", "Be", "Te", "Te", "Te", "Te", "Be", "Be", "Be", "Be", "Te", "Te", "Te", "Te", "Ga", "Ga", "Ga", "Ga", "Ga", "Ga", "Ga", "Ga", "Ga", "Ga", "Ga", "Ga", "Cu", "Cu", "Cu", "Cu", "Cu", "Cu", "Cu", "Cu", "Ga", "Ga", "Ga", "Ga", "Ga", "Ga", "Ga", "Ga", "Ga", "Ga", "Ga", "Ga", "Ga", "Ga", "Ga", "Ga", "Cu", "Cu", "Cu", "Cu", "Cu", "Cu", "Cu", "Cu"], "cartesian_positions_angstrom": [[1.997, 1.998, -15.367], [1.997, 5.998, -15.367], [0.103, 7.999, -15.281], [0.095, 3.996, -15.271], [3.896, 3.998, -15.271], [3.889, 8.0, -15.282], [5.998, 6.005, -15.399], [5.999, 1.99, -15.398], [7.236, 4.0, -12.976], [4.762, 8.002, -12.992], [7.233, 8.003, -12.993], [4.76, 4.0, -12.976], [4.024, 6.004, -11.322], [4.025, 1.995, -11.322], [7.974, 1.996, -11.323], [7.974, 6.006, -11.323], [1.997, 1.999, -9.941], [1.997, 6.001, -9.941], [6.0, 1.998, -9.872], [6.0, 6.002, -9.872], [2.0, 8.002, -8.516], [2.0, 4.0, -8.517], [6.001, 8.002, -8.465], [6.001, 4.0, -8.467], [3.996, -0.001, -7.072], [0.003, -0.002, -7.073], [3.996, 4.001, -7.073], [0.003, 4.001, -7.074], [3.996, 6.002, -5.66], [3.996, 2.0, -5.66], [0.007, 6.002, -5.661], [0.007, 2.0, -5.661], [6.004, 2.001, -4.245], [6.004, 6.004, -4.245], [2.001, 2.001, -4.245], [2.001, 6.004, -4.245], [6.004, 4.002, -2.83], [6.004, 8.005, -2.83], [2.001, 4.002, -2.83], [2.001, 8.005, -2.83], [0.0, 0.0, -1.415], [0.0, 4.002, -1.415], [4.002, 0.0, -1.415], [4.002, 4.002, -1.415], [0.0, 2.001, 0.0], [0.0, 6.004, 0.0], [4.002, 2.001, 0.0], [4.002, 6.004, 0.0], [2.001, 6.004, 1.415], [2.001, 2.001, 1.415], [6.004, 6.004, 1.415], [6.004, 2.001, 1.415], [2.001, 8.005, 2.83], [2.001, 4.002, 2.83], [6.004, 8.005, 2.83], [6.004, 4.002, 2.83], [4.002, 4.002, 4.245], [4.002, 0.0, 4.245], [8.005, 4.002, 4.245], [8.005, 0.0, 4.245], [4.0, 6.003, 5.656], [4.001, 2.001, 5.657], [-0.001, 6.003, 5.656], [-0.001, 2.001, 5.656], [6.002, 1.984, 7.067], [1.999, 2.019, 7.068], [6.002, 6.021, 7.065], [1.999, 5.987, 7.068], [6.001, 4.003, 8.44], [1.999, 0.0, 8.441], [6.001, -0.001, 8.516], [1.999, 4.003, 8.519], [3.937, 0.0, 9.892], [7.937, 4.002, 9.893], [4.065, 4.002, 9.894], [0.059, -0.0, 9.892], [-0.005, 2.0, 11.3], [4.002, 6.004, 11.299], [4.002, 1.999, 11.3], [-0.005, 6.004, 11.299], [1.998, 2.766, 12.942], [1.999, 5.235, 12.94], [6.001, 6.764, 12.954], [6.001, 1.237, 12.953], [4.02, -0.006, 15.321], [0.026, 3.996, 15.321], [7.96, -0.007, 15.32], [3.95, 3.996, 15.321], [1.987, 6.134, 15.213], [5.99, 2.128, 15.231], [5.99, 5.863, 15.23], [1.987, 1.858, 15.212], [5.99, -0.007, 16.926], [3.986, 6.0, 16.947], [5.99, 3.996, 16.99], [3.986, 1.994, 16.947], [1.988, -0.006, 16.967], [7.992, 6.0, 16.946], [1.988, 3.995, 16.907], [7.992, 1.993, 16.946], [7.992, -0.007, 18.516], [5.989, 5.999, 18.586], [8.024, 3.996, 18.509], [5.989, 1.992, 18.586], [3.988, -0.006, 18.515], [1.987, 6.001, 18.581], [3.957, 3.996, 18.51], [1.987, 1.99, 18.582], [8.009, -0.011, 21.027], [5.994, 5.991, 21.085], [8.015, 3.991, 21.021], [5.994, 1.992, 21.084], [3.978, -0.012, 21.027], [1.992, 5.998, 21.105], [3.973, 3.99, 21.022], [1.992, 1.984, 21.106], [5.993, -0.011, 22.63], [4.004, 5.993, 22.666], [5.994, 3.992, 22.63], [4.004, 1.987, 22.666], [1.991, -0.011, 22.715], [7.986, 5.994, 22.665], [1.991, 3.992, 22.697], [7.985, 1.989, 22.665]]}}, {"contact_face": "(100)", "contact_strains_percent": [0.5, -1.5], "area_angstrom2": 64.1, "formula": "Be32Cu19Ga40Te36", "electron_barrier_eV": 1.74, "hole_barrier_eV": 0.67, "interface_energy_J_per_m2": 0.64, "k_mesh": [4, 4, 1], "largest_force_eV_per_angstrom": 0.048, "relaxation_settled": true, "thickest_mixed_layer_angstrom": 0.0, "contact_atoms": 59, "contact_atoms_over_3.6_angstrom_from_the_semiconductors": 48, "structure_from_the_learned_potential": {"lattice_angstrom": [[8.005, 0.0, 0.0], [0.0, 8.005, 0.0], [-0.007, 4.005, 39.841]], "species": ["Cu", "Cu", "Cu", "Cu", "Ga", "Ga", "Ga", "Ga", "Ga", "Ga", "Ga", "Ga", "Cu", "Cu", "Cu", "Te", "Te", "Te", "Te", "Be", "Be", "Be", "Be", "Te", "Te", "Te", "Te", "Be", "Be", "Be", "Be", "Te", "Te", "Te", "Te", "Be", "Be", "Be", "Be", "Te", "Te", "Te", "Te", "Be", "Be", "Be", "Be", "Te", "Te", "Te", "Te", "Be", "Be", "Be", "Be", "Te", "Te", "Te", "Te", "Be", "Be", "Be", "Be", "Te", "Te", "Te", "Te", "Be", "Be", "Be", "Be", "Te", "Te", "Te", "Te", "Be", "Be", "Be", "Be", "Te", "Te", "Te", "Te", "Ga", "Ga", "Ga", "Ga", "Ga", "Ga", "Ga", "Ga", "Cu", "Cu", "Cu", "Cu", "Ga", "Ga", "Ga", "Ga", "Ga", "Ga", "Ga", "Ga", "Cu", "Cu", "Cu", "Cu", "Ga", "Ga", "Ga", "Ga", "Ga", "Ga", "Ga", "Ga", "Cu", "Cu", "Cu", "Cu", "Ga", "Ga", "Ga", "Ga", "Ga", "Ga", "Ga", "Ga"], "cartesian_positions_angstrom": [[5.973, 1.984, -15.776], [2.051, 6.011, -15.812], [0.006, 8.006, -15.784], [4.016, 3.993, -15.623], [7.952, 5.903, -14.373], [0.088, 2.102, -14.376], [6.081, 4.065, -14.304], [1.942, 3.937, -14.319], [5.902, 7.898, -14.322], [2.12, 0.089, -14.33], [3.976, 1.786, -14.169], [4.042, 6.208, -14.18], [8.017, 8.002, -12.963], [4.007, 4.003, -12.893], [8.015, 4.003, -12.782], [4.033, 1.943, -11.333], [3.976, 6.07, -11.337], [0.017, 6.058, -11.27], [7.996, 1.946, -11.277], [2.034, 1.988, -9.94], [5.971, 6.018, -9.942], [2.026, 6.009, -9.901], [5.987, 1.996, -9.904], [2.005, 3.993, -8.512], [6.006, 4.012, -8.514], [2.017, 0.004, -8.484], [5.994, -0.004, -8.487], [4.005, 4.003, -7.089], [8.006, 4.004, -7.086], [8.006, 0.001, -7.078], [4.005, 0.002, -7.057], [4.002, 5.997, -5.66], [4.005, 2.008, -5.659], [0.003, 6.004, -5.665], [-0.0, 2.0, -5.664], [6.004, 2.001, -4.245], [6.004, 6.004, -4.245], [2.001, 2.001, -4.245], [2.001, 6.004, -4.245], [6.004, 4.002, -2.83], [6.004, 8.005, -2.83], [2.001, 4.002, -2.83], [2.001, 8.005, -2.83], [0.0, 0.0, -1.415], [0.0, 4.002, -1.415], [4.002, 0.0, -1.415], [4.002, 4.002, -1.415], [0.0, 2.001, 0.0], [0.0, 6.004, 0.0], [4.002, 2.001, 0.0], [4.002, 6.004, 0.0], [2.001, 6.004, 1.415], [2.001, 2.001, 1.415], [6.004, 6.004, 1.415], [6.004, 2.001, 1.415], [2.001, 8.005, 2.83], [2.001, 4.002, 2.83], [6.004, 8.005, 2.83], [6.004, 4.002, 2.83], [4.002, 4.002, 4.245], [4.002, 0.0, 4.245], [8.005, 4.002, 4.245], [8.005, 0.0, 4.245], [4.002, 6.005, 5.665], [4.0, 1.999, 5.658], [-0.004, 6.001, 5.663], [-0.005, 2.0, 5.657], [1.997, 6.001, 7.073], [1.995, 2.0, 7.064], [6.0, 6.001, 7.088], [5.999, 2.0, 7.072], [2.0, 3.993, 8.491], [1.989, 8.007, 8.489], [6.005, 8.014, 8.505], [5.99, 3.987, 8.508], [3.99, 0.049, 9.906], [-0.003, 3.949, 9.911], [3.986, 3.905, 9.943], [0.001, 8.1, 9.944], [3.954, 1.952, 11.356], [0.068, 2.043, 11.362], [3.997, 5.995, 11.239], [-0.014, 6.008, 11.239], [5.992, 5.993, 13.0], [1.989, 5.993, 12.982], [7.895, 1.829, 14.084], [4.085, 2.146, 14.08], [6.004, 0.187, 14.205], [5.97, 3.791, 14.215], [2.092, 3.926, 14.257], [1.86, 8.031, 14.3], [3.977, 8.14, 15.642], [6.003, 5.985, 15.514], [1.992, 1.994, 15.682], [8.01, 3.84, 15.639], [3.895, 5.908, 16.838], [8.107, 6.073, 16.83], [6.139, 0.065, 16.938], [4.145, 2.168, 17.136], [5.864, 3.909, 16.961], [2.117, 4.185, 17.031], [7.841, 1.822, 17.153], [1.866, 7.814, 17.041], [7.981, 4.024, 18.436], [6.006, 5.991, 18.432], [1.996, 2.003, 18.432], [4.025, 7.968, 18.414], [2.118, 4.128, 19.863], [8.123, 6.148, 19.786], [4.13, 2.111, 19.857], [6.153, 0.128, 19.812], [3.872, 5.844, 19.779], [1.88, 7.856, 19.843], [5.854, 3.87, 19.853], [7.884, 1.879, 19.88], [7.991, 4.022, 21.247], [5.985, 6.019, 21.26], [2.02, 1.974, 21.277], [4.019, 7.973, 21.203], [2.127, 4.142, 22.684], [8.123, 6.161, 22.616], [4.168, 2.089, 22.641], [6.099, 0.131, 22.73], [3.858, 5.89, 22.645], [1.919, 7.844, 22.73], [5.865, 3.873, 22.694], [7.87, 1.851, 22.631]]}, "structure_relaxed_in_r2scan": {"lattice_angstrom": [[8.005, 0.0, 0.0], [0.0, 8.005, 0.0], [-0.015, 4.003, 39.847]], "species": ["Cu", "Cu", "Cu", "Cu", "Ga", "Ga", "Ga", "Ga", "Ga", "Ga", "Ga", "Ga", "Cu", "Cu", "Cu", "Te", "Te", "Te", "Te", "Be", "Be", "Be", "Be", "Te", "Te", "Te", "Te", "Be", "Be", "Be", "Be", "Te", "Te", "Te", "Te", "Be", "Be", "Be", "Be", "Te", "Te", "Te", "Te", "Be", "Be", "Be", "Be", "Te", "Te", "Te", "Te", "Be", "Be", "Be", "Be", "Te", "Te", "Te", "Te", "Be", "Be", "Be", "Be", "Te", "Te", "Te", "Te", "Be", "Be", "Be", "Be", "Te", "Te", "Te", "Te", "Be", "Be", "Be", "Be", "Te", "Te", "Te", "Te", "Ga", "Ga", "Ga", "Ga", "Ga", "Ga", "Ga", "Ga", "Cu", "Cu", "Cu", "Cu", "Ga", "Ga", "Ga", "Ga", "Ga", "Ga", "Ga", "Ga", "Cu", "Cu", "Cu", "Cu", "Ga", "Ga", "Ga", "Ga", "Ga", "Ga", "Ga", "Ga", "Cu", "Cu", "Cu", "Cu", "Ga", "Ga", "Ga", "Ga", "Ga", "Ga", "Ga", "Ga"], "cartesian_positions_angstrom": [[5.961, 1.971, -15.688], [2.048, 6.025, -15.763], [0.014, 8.003, -15.751], [4.011, 3.984, -15.632], [7.917, 5.917, -14.368], [0.104, 2.085, -14.371], [6.064, 4.065, -14.284], [1.954, 3.95, -14.304], [5.888, 7.877, -14.33], [2.134, 0.099, -14.34], [3.943, 1.818, -14.158], [4.061, 6.173, -14.183], [8.008, 7.999, -12.949], [4.01, 4.015, -12.833], [8.022, 4.002, -12.801], [4.031, 1.908, -11.346], [3.967, 6.126, -11.35], [0.033, 6.041, -11.281], [7.994, 1.959, -11.286], [2.036, 1.99, -9.939], [5.973, 6.016, -9.954], [2.033, 6.004, -9.9], [5.983, 2.005, -9.912], [2.003, 3.993, -8.511], [6.006, 4.016, -8.52], [2.014, 0.004, -8.486], [5.996, -0.001, -8.496], [4.006, 4.003, -7.092], [8.006, 4.004, -7.092], [8.005, 0.001, -7.08], [4.006, 0.001, -7.067], [4.003, 5.999, -5.664], [4.005, 2.006, -5.664], [0.002, 6.002, -5.667], [-0.002, 2.005, -5.668], [6.004, 2.001, -4.245], [6.004, 6.004, -4.245], [2.001, 2.001, -4.245], [2.001, 6.004, -4.245], [6.004, 4.002, -2.83], [6.004, 8.005, -2.83], [2.001, 4.002, -2.83], [2.001, 8.005, -2.83], [0.0, 0.0, -1.415], [0.0, 4.002, -1.415], [4.002, 0.0, -1.415], [4.002, 4.002, -1.415], [0.0, 2.001, 0.0], [0.0, 6.004, 0.0], [4.002, 2.001, 0.0], [4.002, 6.004, 0.0], [2.001, 6.004, 1.415], [2.001, 2.001, 1.415], [6.004, 6.004, 1.415], [6.004, 2.001, 1.415], [2.001, 8.005, 2.83], [2.001, 4.002, 2.83], [6.004, 8.005, 2.83], [6.004, 4.002, 2.83], [4.002, 4.002, 4.245], [4.002, 0.0, 4.245], [8.005, 4.002, 4.245], [8.005, 0.0, 4.245], [4.004, 6.004, 5.666], [4.002, 2.0, 5.658], [-0.003, 6.002, 5.666], [-0.003, 2.002, 5.658], [2.0, 6.002, 7.076], [2.0, 2.0, 7.066], [6.003, 6.002, 7.09], [6.001, 2.0, 7.073], [2.003, 3.992, 8.486], [1.994, 8.011, 8.485], [6.007, 8.016, 8.502], [5.995, 3.988, 8.503], [3.99, 0.053, 9.904], [0.005, 3.943, 9.906], [3.99, 3.919, 9.936], [0.006, 8.084, 9.934], [3.989, 1.965, 11.356], [0.073, 2.03, 11.357], [4.001, 6.007, 11.238], [-0.006, 5.997, 11.235], [6.002, 5.989, 12.989], [1.995, 5.999, 12.968], [7.845, 1.854, 14.042], [4.138, 2.128, 14.05], [6.017, 0.152, 14.226], [5.971, 3.821, 14.221], [2.149, 3.943, 14.281], [1.826, 8.044, 14.296], [3.965, 8.145, 15.621], [5.999, 5.984, 15.54], [1.991, 1.997, 15.666], [8.028, 3.841, 15.62], [3.883, 5.907, 16.833], [8.113, 6.072, 16.835], [6.128, 0.067, 16.924], [4.14, 2.16, 17.168], [5.874, 3.903, 16.929], [2.1, 4.159, 17.038], [7.844, 1.829, 17.176], [1.882, 7.832, 17.027], [7.966, 4.017, 18.451], [6.001, 5.988, 18.438], [1.992, 1.994, 18.462], [4.025, 7.971, 18.416], [2.116, 4.132, 19.876], [8.114, 6.153, 19.773], [4.131, 2.095, 19.88], [6.149, 0.134, 19.815], [3.877, 5.843, 19.766], [1.887, 7.846, 19.854], [5.838, 3.862, 19.852], [7.875, 1.883, 19.898], [7.972, 4.036, 21.224], [5.987, 6.019, 21.248], [2.014, 1.969, 21.294], [4.023, 7.961, 21.206], [2.111, 4.145, 22.696], [8.093, 6.15, 22.636], [4.162, 2.086, 22.655], [6.098, 0.111, 22.785], [3.882, 5.88, 22.644], [1.917, 7.839, 22.76], [5.864, 3.889, 22.73], [7.866, 1.86, 22.644]]}}, {"contact_face": "(001)", "contact_strains_percent": [0.5, 0.5], "area_angstrom2": 80.1, "formula": "Be40Cu20Ga50Te45", "electron_barrier_eV": 1.63, "hole_barrier_eV": 0.78, "interface_energy_J_per_m2": 0.68, "rough_electron_barriers_at_the_semiconductors_upper_and_lower_faces_from_the_field_in_its_middle_eV": [1.43, 1.83], "k_mesh": [4, 4, 1], "largest_force_eV_per_angstrom": 0.057, "relaxation_settled": true, "thickest_mixed_layer_angstrom": 0.0, "contact_atoms": 70, "contact_atoms_over_3.6_angstrom_from_the_semiconductors": 60, "structure_from_the_learned_potential": {"lattice_angstrom": [[4.002, 8.005, 0.0], [-8.005, 4.002, 0.0], [-0.235, 1.873, 39.555]], "species": ["Ga", "Ga", "Ga", "Ga", "Ga", "Ga", "Ga", "Ga", "Ga", "Ga", "Ga", "Ga", "Ga", "Ga", "Te", "Te", "Te", "Te", "Te", "Be", "Be", "Be", "Be", "Be", "Te", "Te", "Te", "Te", "Te", "Be", "Be", "Be", "Be", "Be", "Te", "Te", "Te", "Te", "Te", "Be", "Be", "Be", "Be", "Be", "Te", "Te", "Te", "Te", "Te", "Be", "Be", "Be", "Be", "Be", "Te", "Te", "Te", "Te", "Te", "Be", "Be", "Be", "Be", "Be", "Te", "Te", "Te", "Te", "Te", "Be", "Be", "Be", "Be", "Be", "Te", "Te", "Te", "Te", "Te", "Be", "Be", "Be", "Be", "Be", "Te", "Te", "Te", "Te", "Te", "Be", "Be", "Be", "Be", "Be", "Te", "Te", "Te", "Te", "Te", "Ga", "Ga", "Ga", "Ga", "Ga", "Ga", "Ga", "Ga", "Ga", "Ga", "Ga", "Ga", "Ga", "Ga", "Ga", "Ga", "Cu", "Cu", "Cu", "Cu", "Cu", "Cu", "Cu", "Cu", "Cu", "Cu", "Ga", "Ga", "Ga", "Ga", "Ga", "Ga", "Ga", "Ga", "Ga", "Ga", "Ga", "Ga", "Ga", "Ga", "Ga", "Ga", "Ga", "Ga", "Ga", "Ga", "Cu", "Cu", "Cu", "Cu", "Cu", "Cu", "Cu", "Cu", "Cu", "Cu"], "cartesian_positions_angstrom": [[0.538, 4.616, -15.082], [-5.036, 5.442, -15.194], [-4.464, 8.185, -15.076], [-2.524, 2.266, -15.148], [-5.36, 2.684, -15.138], [-2.161, 5.018, -15.081], [-4.055, 11.098, -15.016], [1.266, 7.479, -15.028], [0.224, 1.812, -15.015], [-1.755, 7.868, -14.948], [-3.859, 3.966, -13.35], [-0.123, 7.944, -13.022], [0.807, 3.963, -12.712], [-4.723, 8.032, -12.649], [-4.007, 10.201, -11.404], [0.024, 1.828, -11.41], [-3.993, 2.021, -11.346], [-3.991, 5.904, -11.285], [-0.011, 6.023, -11.201], [-2.063, 9.997, -9.955], [-1.929, 2.016, -9.962], [2.088, 6.07, -9.892], [-6.052, 5.944, -9.92], [-2.034, 5.999, -9.845], [-5.994, 8.002, -8.533], [-2.011, 8.021, -8.5], [-1.998, 3.982, -8.493], [-6.008, 3.968, -8.484], [2.017, 8.049, -8.48], [0.022, 4.003, -7.088], [-4.018, 8.006, -7.081], [0.001, 8.016, -7.077], [-4.005, 3.991, -7.071], [0.005, 0.003, -7.054], [-0.0, 10.004, -5.656], [-4.001, 6.0, -5.668], [-4.006, 10.001, -5.66], [0.007, 2.008, -5.66], [0.003, 6.005, -5.672], [2.001, 6.004, -4.245], [-2.001, 2.001, -4.245], [-2.001, 6.004, -4.245], [-2.001, 10.006, -4.245], [-6.004, 6.004, -4.245], [2.001, 8.005, -2.83], [-2.001, 4.002, -2.83], [-2.001, 8.005, -2.83], [-6.004, 4.002, -2.83], [-6.004, 8.005, -2.83], [-4.002, 8.005, -1.415], [0.0, 0.0, -1.415], [0.0, 4.002, -1.415], [0.0, 8.005, -1.415], [-4.002, 4.002, -1.415], [-4.002, 10.006, 0.0], [0.0, 2.001, 0.0], [0.0, 6.004, 0.0], [0.0, 10.006, 0.0], [-4.002, 6.004, 0.0], [-2.001, 6.004, 1.415], [-2.001, 10.006, 1.415], [-6.004, 6.004, 1.415], [2.001, 6.004, 1.415], [-2.001, 2.001, 1.415], [-2.001, 8.005, 2.83], [-6.004, 4.002, 2.83], [-6.004, 8.005, 2.83], [2.001, 8.005, 2.83], [-2.001, 4.002, 2.83], [0.0, 4.002, 4.245], [0.0, 8.005, 4.245], [-4.002, 4.002, 4.245], [-4.002, 8.005, 4.245], [4.002, 8.005, 4.245], [-0.002, 6.002, 5.665], [0.0, 10.004, 5.663], [-4.001, 6.004, 5.665], [-4.011, 10.006, 5.666], [0.004, 1.999, 5.662], [-1.998, 1.993, 7.062], [-2.008, 10.019, 7.063], [-6.001, 6.004, 7.072], [-2.0, 6.004, 7.074], [1.992, 5.997, 7.077], [-2.029, 8.017, 8.474], [2.026, 8.003, 8.486], [-2.001, 3.985, 8.507], [-5.96, 4.013, 8.507], [1.946, 3.989, 8.516], [-0.006, 8.052, 9.853], [-4.056, 7.989, 9.878], [-7.951, 4.032, 9.894], [-0.048, 3.955, 9.966], [-3.969, 3.984, 9.947], [-0.065, 6.049, 11.25], [-3.958, 10.006, 11.241], [-3.981, 6.017, 11.336], [-3.893, 1.978, 11.357], [-0.037, 1.941, 11.423], [2.025, 6.577, 12.945], [-1.955, 9.369, 12.906], [-1.991, 6.899, 12.951], [-5.937, 5.95, 13.196], [2.056, 9.015, 13.26], [1.54, 4.367, 13.921], [-5.598, 4.558, 15.295], [-1.981, 9.842, 15.313], [-2.815, 4.069, 15.393], [-2.331, 6.713, 15.405], [-0.375, 0.962, 15.408], [-4.747, 10.121, 15.439], [0.382, 6.532, 15.437], [-0.229, 3.683, 15.502], [0.82, 9.38, 15.446], [-4.988, 7.278, 15.656], [-3.128, 11.371, 17.048], [-3.405, 8.59, 17.07], [-3.958, 5.622, 17.144], [-4.42, 2.946, 17.057], [2.027, 7.728, 17.068], [1.585, 4.926, 17.097], [-6.772, 6.107, 17.118], [-0.843, 8.176, 17.02], [-1.196, 5.316, 17.21], [-1.594, 2.459, 17.211], [-5.591, 4.523, 18.734], [-1.947, 9.767, 18.728], [-2.374, 6.946, 18.713], [-2.801, 4.072, 18.719], [-0.361, 0.878, 18.73], [-4.755, 10.126, 18.652], [-5.127, 7.351, 18.65], [0.783, 9.286, 18.705], [0.42, 6.556, 18.688], [0.041, 3.702, 18.717], [-5.57, 4.463, 21.206], [-1.946, 9.706, 21.207], [-2.338, 6.963, 21.191], [-2.792, 4.093, 21.182], [-0.38, 0.855, 21.23], [-4.759, 10.112, 21.178], [-5.175, 7.372, 21.148], [0.852, 9.27, 21.214], [0.42, 6.548, 21.196], [0.04, 3.735, 21.202], [-3.162, 11.271, 22.832], [-3.529, 8.516, 22.809], [-3.975, 5.752, 22.666], [-4.366, 2.864, 22.822], [2.035, 7.644, 22.904], [1.614, 4.984, 22.807], [-6.763, 6.118, 22.682], [-0.746, 8.183, 22.885], [-1.192, 5.32, 22.733], [-1.567, 2.515, 22.726]]}, "structure_relaxed_in_r2scan": {"lattice_angstrom": [[4.002, 8.005, 0.0], [-8.005, 4.002, 0.0], [-0.231, 1.885, 39.58]], "species": ["Ga", "Ga", "Ga", "Ga", "Ga", "Ga", "Ga", "Ga", "Ga", "Ga", "Ga", "Ga", "Ga", "Ga", "Te", "Te", "Te", "Te", "Te", "Be", "Be", "Be", "Be", "Be", "Te", "Te", "Te", "Te", "Te", "Be", "Be", "Be", "Be", "Be", "Te", "Te", "Te", "Te", "Te", "Be", "Be", "Be", "Be", "Be", "Te", "Te", "Te", "Te", "Te", "Be", "Be", "Be", "Be", "Be", "Te", "Te", "Te", "Te", "Te", "Be", "Be", "Be", "Be", "Be", "Te", "Te", "Te", "Te", "Te", "Be", "Be", "Be", "Be", "Be", "Te", "Te", "Te", "Te", "Te", "Be", "Be", "Be", "Be", "Be", "Te", "Te", "Te", "Te", "Te", "Be", "Be", "Be", "Be", "Be", "Te", "Te", "Te", "Te", "Te", "Ga", "Ga", "Ga", "Ga", "Ga", "Ga", "Ga", "Ga", "Ga", "Ga", "Ga", "Ga", "Ga", "Ga", "Ga", "Ga", "Cu", "Cu", "Cu", "Cu", "Cu", "Cu", "Cu", "Cu", "Cu", "Cu", "Ga", "Ga", "Ga", "Ga", "Ga", "Ga", "Ga", "Ga", "Ga", "Ga", "Ga", "Ga", "Ga", "Ga", "Ga", "Ga", "Ga", "Ga", "Ga", "Ga", "Cu", "Cu", "Cu", "Cu", "Cu", "Cu", "Cu", "Cu", "Cu", "Cu"], "cartesian_positions_angstrom": [[0.56, 4.584, -15.087], [-5.043, 5.446, -15.167], [-4.471, 8.167, -15.11], [-2.512, 2.276, -15.152], [-5.374, 2.657, -15.117], [-2.165, 5.018, -15.108], [-4.074, 11.09, -15.069], [1.278, 7.454, -15.014], [0.228, 1.813, -15.119], [-1.784, 7.86, -14.97], [-3.874, 3.962, -13.32], [-0.154, 7.946, -13.023], [0.794, 3.984, -12.682], [-4.719, 8.042, -12.653], [-4.004, 10.198, -11.381], [0.024, 1.828, -11.402], [-3.988, 2.009, -11.324], [-3.988, 5.905, -11.27], [-0.012, 6.032, -11.178], [-2.056, 9.99, -9.94], [-1.923, 2.016, -9.948], [2.089, 6.066, -9.875], [-6.055, 5.944, -9.911], [-2.032, 5.999, -9.831], [-5.995, 7.999, -8.518], [-2.008, 8.018, -8.479], [-2.002, 3.982, -8.478], [-6.009, 3.97, -8.474], [2.02, 8.046, -8.466], [0.02, 4.001, -7.087], [-4.018, 8.004, -7.078], [0.004, 8.014, -7.075], [-4.006, 3.988, -7.071], [0.006, 0.001, -7.056], [-0.001, 10.003, -5.648], [-4.003, 5.998, -5.662], [-4.007, 10.001, -5.652], [0.007, 2.007, -5.652], [0.002, 6.003, -5.665], [2.001, 6.004, -4.245], [-2.001, 2.001, -4.245], [-2.001, 6.004, -4.245], [-2.001, 10.006, -4.245], [-6.004, 6.004, -4.245], [2.001, 8.005, -2.83], [-2.001, 4.002, -2.83], [-2.001, 8.005, -2.83], [-6.004, 4.002, -2.83], [-6.004, 8.005, -2.83], [-4.002, 8.005, -1.415], [0.0, 0.0, -1.415], [0.0, 4.002, -1.415], [0.0, 8.005, -1.415], [-4.002, 4.002, -1.415], [-4.002, 10.006, 0.0], [0.0, 2.001, 0.0], [0.0, 6.004, 0.0], [0.0, 10.006, 0.0], [-4.002, 6.004, 0.0], [-2.001, 6.004, 1.415], [-2.001, 10.006, 1.415], [-6.004, 6.004, 1.415], [2.001, 6.004, 1.415], [-2.001, 2.001, 1.415], [-2.001, 8.005, 2.83], [-6.004, 4.002, 2.83], [-6.004, 8.005, 2.83], [2.001, 8.005, 2.83], [-2.001, 4.002, 2.83], [0.0, 4.002, 4.245], [0.0, 8.005, 4.245], [-4.002, 4.002, 4.245], [-4.002, 8.005, 4.245], [4.002, 8.005, 4.245], [-0.003, 6.003, 5.663], [0.0, 10.005, 5.661], [-4.0, 6.004, 5.664], [-4.007, 10.006, 5.664], [0.002, 1.999, 5.66], [-1.999, 1.994, 7.069], [-2.003, 10.01, 7.07], [-6.001, 6.001, 7.073], [-2.0, 6.003, 7.079], [1.994, 6.001, 7.076], [-2.023, 8.011, 8.48], [2.024, 8.005, 8.481], [-2.001, 3.989, 8.504], [-5.964, 4.008, 8.497], [1.957, 3.991, 8.5], [0.0, 8.041, 9.858], [-4.054, 7.992, 9.878], [-7.954, 4.024, 9.887], [-0.034, 3.953, 9.954], [-3.97, 3.982, 9.945], [-0.051, 6.038, 11.254], [-3.983, 10.008, 11.24], [-4.011, 6.018, 11.336], [-3.885, 1.973, 11.347], [-0.025, 1.938, 11.403], [2.001, 6.586, 12.953], [-1.964, 9.341, 12.868], [-2.009, 6.876, 12.928], [-5.966, 5.965, 13.217], [2.064, 9.041, 13.262], [1.534, 4.386, 14.011], [-5.595, 4.545, 15.29], [-1.993, 9.84, 15.303], [-2.811, 4.083, 15.37], [-2.322, 6.735, 15.413], [-0.36, 0.969, 15.434], [-4.729, 10.126, 15.477], [0.383, 6.571, 15.419], [-0.278, 3.662, 15.536], [0.805, 9.412, 15.434], [-4.948, 7.255, 15.665], [-3.093, 11.368, 17.067], [-3.377, 8.587, 17.089], [-3.939, 5.608, 17.158], [-4.413, 2.951, 17.067], [2.019, 7.734, 17.048], [1.596, 4.906, 17.038], [-6.743, 6.108, 17.143], [-0.848, 8.17, 17.031], [-1.217, 5.347, 17.219], [-1.612, 2.43, 17.25], [-5.561, 4.517, 18.748], [-1.935, 9.774, 18.749], [-2.372, 6.946, 18.754], [-2.779, 4.069, 18.728], [-0.342, 0.877, 18.718], [-4.751, 10.13, 18.633], [-5.1, 7.364, 18.628], [0.755, 9.268, 18.707], [0.435, 6.548, 18.658], [0.051, 3.721, 18.682], [-5.561, 4.453, 21.222], [-1.95, 9.694, 21.236], [-2.338, 6.976, 21.214], [-2.807, 4.114, 21.199], [-0.384, 0.851, 21.221], [-4.768, 10.119, 21.149], [-5.174, 7.367, 21.138], [0.846, 9.269, 21.227], [0.42, 6.566, 21.173], [0.038, 3.735, 21.185], [-3.174, 11.274, 22.807], [-3.562, 8.516, 22.797], [-3.998, 5.766, 22.674], [-4.353, 2.861, 22.838], [2.034, 7.632, 22.905], [1.63, 4.99, 22.759], [-6.751, 6.117, 22.674], [-0.722, 8.164, 22.907], [-1.175, 5.321, 22.714], [-1.579, 2.517, 22.688]]}}], "notes_on_the_results": {"notes": ["in cells 1, 2 and 3 the two interfaces together are rich in the semiconductor's anions, as the search could choose among a face's endings and add atoms; a real contact with fewer to draw on could have another barrier", "the search could add or remove atoms at the chemical potentials given, as if from a reservoir, and the interface energy includes what that gained; had the two crystals been their only source, with pure elements left over, the same cells would give 0.90 J/m², or less if those elements reacted in turn"]}, "run_times": ["structure search with the learned potential PET-MAD, 4 runs (124 to 155 atoms): 715 to 1,159 s each on 16 vCPUs (AMD EPYC).", "r²SCAN relaxation in our DFT code, 3 runs (124 to 155 atoms): 115 to 278 s each on 16 vCPUs (AMD EPYC, Intel Xeon).", "r²SCAN single point in our DFT code (124 atoms): 836 s on 16 vCPUs (AMD EPYC).", "r²SCAN single point in our DFT code (127 atoms): 197 s on 16 vCPUs (AMD EPYC).", "r²SCAN single point in our DFT code (155 atoms): 282 s on 60 vCPUs (Intel Xeon)."]}